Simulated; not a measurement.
{"formula": "Ca6P2NBr3", "space_group": "C2/m", "property": "refractive index and optical absorption", "method": {"name": "r²SCAN+rVV10 by independent particles, moved to HSE06's gap, without excitons, local fields, phonons or spin–orbit coupling", "program": "dft", "known_error": "In our tests on 54 crystals with direct gaps over 1.2 eV, it missed the refractive index measured below the gap by 3% on average, while Abbe numbers were about a quarter too high, and absorption near the edge was often only half the measured."}, "notes": ["The onsets share the error of HSE06's gap. In our tests on 150 semiconductors to which it gave 1 to 4 eV, HSE06 missed the measured gap by 0.3 eV on average, and was up to about 1 eV too narrow in ionic ones.", "Coordinates of k are in the reciprocal axes of the conventional cell.", "The remaining notes are on the crystal's structure and ground state.", "The gap in r²SCAN+rVV10 is typically 20 to 30% too narrow, by our tests."], "structure": {"cell": {"a": 6.992, "b": 12.117, "c": 7.309, "beta": 108.52}, "sites": [["Ca", "4i", 0.2377, 0, 0.8067], ["Ca", "8j", 0.2153, 0.1508, 0.1941], ["P", "4g", 0, 0.333, 0], ["N", "2a", 0, 0, 0], ["Br", "2d", 0, 0.5, 0.5], ["Br", "4h", 0, 0.1651, 0.5]], "relaxed_in": "r²SCAN+rVV10", "starting_structure": "a calculated one from the Alexandria database"}, "values": {"refractive_index_at_long_wavelengths": 2.25, "electronic_permittivity": 5.04, "refractive_index_at_589_nm": 2.41, "refractive_index_at_589_nm_by_polarisation": {"perpendicular to the ab plane": 2.36, "along b": 2.44, "along a": 2.44}, "birefringence_at_long_wavelengths": 0.034, "birefringence_at_589_nm": 0.077, "abbe_number": null, "onset_of_direct_absorption_at_1_per_μm_eV": 2.87, "onset_above_band_gap_eV": 0.3, "onset_of_direct_absorption_at_10_per_μm_eV": 3.09, "direct_absorption_at_589_nm_per_μm": 0, "efficiency_of_an_ideal_solar_cell_0.5_μm_thick_by_direct_absorption_percent": 6.5}, "ground_state": {"method": "r²SCAN+rVV10", "program": "dft", "energy_above_hull_meV_per_atom": 28, "magnetic_order": "none"}, "notes_on_the_results": {"notes": ["Every transition is moved up by 0.54 eV, which makes the least direct gap 2.68 eV, as in HSE06. The band gap in HSE06 is 2.56 eV, and without phonons nothing is absorbed between the two.", "The transition across r²SCAN+rVV10's least direct gap, at the zone-boundary point k = (0, 1, 0), is forbidden or nearly so: its Kane energy 2|p|²/m is under 0.01 eV. The first transition at that point whose mean Kane energy is 1 eV or more lies 0.25 eV higher.", "Some polarisation reaches 1 per μm at 2.79 eV, and at 2.96 eV all of them do, a spread of 0.17 eV. The first polarisation lies along b and the last nearly perpendicular to the ab plane, 90° apart.", "Up to 10 eV, the mean ε₂, smoothed by 0.1 eV, has peaks of 4.0 at 3.7 eV, 6.7 at 4.8 eV and 5.5 at 7.2 eV.", "The mean index rises by 0.1771 from 656 to 486 nm, for an Abbe number of 8.0, which doesn't count, since the crystal absorbs at or near those wavelengths.", "Sunlight (AM1.5G) offers 5.5 mA/cm² above the band gap of 2.56 eV, of which a film 500 nm thick on a mirror, with no reflection at its front, absorbs 3.1 by direct transitions. With only the radiative loss of a perfect absorber with that gap, a film's efficiency would be 6.5%."]}, "run_times": {"this_property": ["HSE06 single point with band energies (12 atoms, 36 k-points, bands at 4 k-points): 9 s on 16 vCPUs (AMD EPYC).", "r²SCAN+rVV10 single point with independent-particle optics (12 atoms, 4×4×4 k-mesh, 132 bands, k·p interpolation between the k-points): 2.3 min on 4 vCPUs (Intel Xeon).", "r²SCAN+rVV10 single point with independent-particle optics (12 atoms, 4×4×4 k-mesh, 1 k-point for the optics, 52 empty bands): 58 s on 4 vCPUs (Intel Xeon).", "Together these used 15 vCPU-minutes."]}}